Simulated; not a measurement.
{"formula": "Ti4VGa5", "space_group": "P4/mmm", "property": "magnetocrystalline anisotropy and orbital moments", "method": {"name": "r²SCAN with spin–orbit coupling, in the projected form, by second variation, summed by tetrahedra", "program": "dft", "known_error": "On 20 ferromagnetic metals in our tests, given their measured structures and orders, it had the measured easy direction for 16 and the anisotropy constant within a factor of two for 10, but another order can reverse its sign. r²SCAN has no unique form for spins that can tilt. On 60 random magnets with small cells, in the DFT code but with smearing, older PAW data and coarser k-meshes, the spin–orbit part in its multicollinear form, which we trust less, differed from the projected form's by a median of 21%, and had the other sign for 6. In the projected form, second variation came within 10% of self-consistent runs for 56 of the 58 of those that had both."}, "notes": ["In the calculated order, spins are opposed in all of the V–V pairs at 2.77 Å and in none at 3.92 Å. The real crystal's pattern can be another.", "The anisotropy is for 0 K, and includes the dipolar energy. We haven't tested the orbital moments against measurements.", "An element's sites are numbered as they come in the structure."], "caution": "The crystal's structure or ground state is in some doubt; see the notes after the results.", "structure": {"cell": {"a": 2.774, "c": 19.774}, "sites": [["Ti", "2g", 0, 0, 0.1982], ["Ti", "2g", 0, 0, 0.399], ["V", "1a", 0, 0, 0], ["Ga", "1d", 0.5, 0.5, 0.5], ["Ga", "2h", 0.5, 0.5, 0.097], ["Ga", "2h", 0.5, 0.5, 0.2987]], "relaxed_in": "r²SCAN", "starting_structure": "a calculated one from the Alexandria database"}, "values": {"anisotropy_constant_MJ_per_m3": 0.075, "anisotropy_energy_meV_per_magnetic_atom": 0.071, "easy_axis": "c", "direction_is_clear_of_the_k_point_error": true, "orbital_moments_μB": {"spins along c": {"Ti1": -0.008, "Ti2": -0.005, "V": -0.024}, "spins along a": {"Ti1": -0.01, "Ti2": -0.005, "V": -0.021}}}, "ground_state": {"method": "r²SCAN", "program": "dft", "energy_above_hull_meV_per_atom": 12, "magnetic_order": "antiferromagnetic"}, "notes_on_the_results": {"notes": ["Spin–orbit coupling is added to the collinear state by second variation. In r²SCAN the spin moments within atomic spheres are Ti1 ±0.41, Ti2 ±0.23, V ±1.63 μB. The magnetic atoms are taken to be those of V.", "The easy axis is c. Spins at right angles to it, along a, cost 0.071 meV per magnetic atom more, so K = 0.075 MJ/m³, to within about 0.001 from the k-points and how they are summed.", "In meV per magnetic atom, the energy along a less that along c is made of +0.056 from spin–orbit coupling in second variation with smearing, −0.001 from removing the smearing and +0.017 from the dipolar fields between the atoms (without a sample's shape). Half the change in each element's spin–orbit energy is Ti −0.007, V +0.049, Ga +0.014. That splits what two elements cause together equally between them, and would add up to the first part if second order were exact.", "Orbital moments are means over a site's atoms, projected on orthogonalised (Löwdin) atomic orbitals, in second variation, and positive where parallel to the atom's spin.", "The dipolar part is summed over the spin density of the run without spin–orbit coupling. It leaves out each atom's field on itself, taking an atom to be all the points that lie nearest to it. With touching spheres as the atoms, it would be +0.018 meV per magnetic atom, in place of +0.017.", "In its projected form, r²SCAN sees the spin density only along the direction that is being tested, so a tilt of the spins away from that direction has no exchange field.", "The finest k-mesh has 968 points. The directions' energies are summed on it by tetrahedra, which have no smearing but converge more slowly with the k-mesh. The density, the spin and orbital moments and the elements' shares have a Gaussian smearing of 0.1 eV. The PAW data and the cutoff, of 429 eV, are the defaults of the DFT code.", "The remaining notes are on the crystal's structure and ground state.", "Only some starts reach its moments, and DFT often gives such a metal moments that the real one lacks, so this one's may not be real."]}, "run_times": {"this_property": ["r²SCAN single point (20 atoms, 121 k-points, spin-polarised): 17 s on 8 vCPUs (Intel Xeon).", "NumPy and SciPy, dipolar sum over the spin density: 6 s on 8 vCPUs (Intel Xeon).", "r²SCAN single point with force-theorem magnetic anisotropy, continued from the converged state, 2 runs (20 atoms, 121 k-points, spin-polarised): 61 s and 3.2 min (968-point k-mesh for the non-self-consistent bands) on 8 vCPUs (Intel Xeon).", "Together these used 37 vCPU-minutes."]}}